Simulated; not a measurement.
{"formula": "CaCeNb2O8", "space_group": "I-4", "property": "band gap", "method": {"name": "HSE06, without phonons or spin–orbit coupling, but for the values that name the coupling", "program": "dft", "known_error": "In our three tests on gaps that end in an empty f level, HSE06 without spin–orbit coupling lay 0 to 1.1 eV above the measured optical gap."}, "notes": ["HSE06's band edges were sought on its k-mesh, at points where the ground state's bands lie at or near their edges, and where its own levels pointed to a narrower gap. So a place that symmetry doesn't fix is usually taken from those bands, and is only rough.", "The change that spin–orbit coupling makes to the gap is from HSE06 made self-consistent with it.", "Coordinates of k are in the reciprocal axes of the conventional cell."], "structure": {"cell": {"a": 5.241, "c": 11.044}, "sites": [["Ca", "2a", 0, 0, 0], ["Ce", "2c", 0, 0.5, 0.25], ["Nb", "2b", 0, 0, 0.5], ["Nb", "2d", 0, 0.5, 0.75], ["O", "8g", 0.1731, 0.2445, 0.4073], ["O", "8g", 0.1817, 0.7461, 0.8379]], "relaxed_in": "r²SCAN", "starting_structure": "a calculated one from the Alexandria database"}, "values": {"band_gap_eV": 3.22, "gap_type": "indirect, but nearly direct", "valence_top_at": "near k = (0.33, 0.06, 1)", "conduction_bottom_at": "zone-boundary point k = (0.5, 0, 0.5)", "least_direct_gap_eV": 3.24, "least_direct_gap_at": "near k = (0.35, 0.03, 1)", "band_gap_with_spin_orbit_eV": 3.08, "conduction_bottom_with_spin_orbit_at": "near k = (0.61, 0.28, 0)", "least_direct_gap_with_spin_orbit_eV": 3.11}, "ground_state": {"method": "r²SCAN", "program": "dft", "energy_above_hull_meV_per_atom": 23, "band_gap_eV": 1.91, "magnetic_order": "none"}, "run_times": {"this_property": ["HSE06 single point with band energies (12 atoms, 75 k-points, bands at 8 k-points): 1.8 min on 16 vCPUs (Intel Xeon).", "r²SCAN+SOC single point with band energies (12 atoms, 36 k-points, with a search for the band edges over many further k-points): 20 s on 16 vCPUs (Intel Xeon).", "HSE06+SOC single point with band energies (12 atoms, 75 k-points, bands at 5 k-points): 7.9 min on 16 vCPUs (Intel Xeon).", "Together these used 2.7 vCPU-hours."]}}